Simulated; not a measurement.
{"formula": "NbFeIrGa", "space_group": "F-43m", "property": "relaxed structure and formation energy", "method": {"name": "r²SCAN", "program": "dft", "known_error": "On magnetic metals in our tests, it missed measured formation enthalpies by 0.08 eV per atom and volumes by 2% on average. Its competing phases and elements may have used any of our builds. Put on one zero, their energies agreed within 0.13 meV per atom in nine of ten, but about one magnetic run in fifty ended in another state."}, "notes": ["A learned potential took the relaxation's first steps, and DFT finished it. No distortion of lower symmetry was looked for, except any that an order of spins or orbitals brings, so the crystal may be unstable against one.", "The values with spin–orbit coupling rest on a further run, with no atom moved and the spins started along c. All the others leave it out.", "The hull is built from a list of measured and predicted phases of these elements, in the same method. Most of those were relaxed by a learned potential and then loosely by DFT, which in a few left the potential's cell as it was.", "In our tests the cohesive energies of 22 transition metals missed by 0.4 eV per atom on average, and a compound carries its elements' errors in proportion.", "The states at the Fermi level are averaged over about 0.1 eV.", "Our list of phases has no other structure of this formula, so none was compared.", "r²SCAN puts the magnetic metals Cr, Fe and Co too low in energy beside many of their compounds, so one that has been made can seem unstable, most of all where that element is among its competing phases. In our tests, the formation energies of CoSb, Co₂P, Zr₂Co, HfCo₂, FeGe, FeSi and Cr₃Si lay about 0.1 to 0.2 eV per atom above measured ones, but those of Pt's alloys with Cr or Fe (CrPt₃, FePt, FePt₃ and Fe₃Pt) lay about as far below.", "r²SCAN can give a metal moments that are too large, or that the real one lacks, and can choose the wrong order."], "caution": "Some of these results are doubtful; see the notes after them.", "values": {"formation_energy_eV_per_atom": -0.405, "energy_above_hull_meV_per_atom": 72, "cohesive_energy_eV_per_atom": 5.67, "band_gap_eV": 0.0, "states_at_fermi_level_per_eV_per_atom": 0.32, "unenhanced_sommerfeld_coefficient_mJ_per_K2_per_mol_of_atoms": 0.75, "density_g_per_cm3": 11.79, "volume_Å3_per_atom": 14.46, "magnetic_order": "antiferromagnetic", "kind_of_order_is_decided_in_this_method": true, "net_moment_μB_per_formula_unit": 0.0, "formation_energy_with_spin_orbit_eV_per_atom": -0.401, "band_gap_with_spin_orbit_eV": 0.0, "states_at_fermi_level_with_spin_orbit_per_eV_per_atom": 0.33, "dimensions_of_bonding": 3, "is_polar": false, "nearest_neighbours_Å": {"Fe–Ga": 2.66, "Ir–Ga": 2.66, "Nb–Fe": 2.66}, "neighbours": {"Nb": "4 Fe at 2.66 Å, 4 Ir at 2.66 Å and 6 Ga at 3.07 Å", "Fe": "4 Nb at 2.66 Å, 4 Ga at 2.66 Å and 6 Ir at 3.07 Å", "Ir": "4 Ga at 2.66 Å, 4 Nb at 2.66 Å and 6 Fe at 3.07 Å", "Ga": "4 Fe at 2.66 Å, 4 Ir at 2.66 Å and 6 Nb at 3.07 Å"}, "lowest_mixture_of_other_formulas": [{"formula": "NbIrGa", "space_group": "P-62m", "share_of_atoms": 0.75, "formation_energy_eV_per_atom": -0.635, "structure_is_from": "OQMD"}, {"formula": "Fe", "share_of_atoms": 0.25}], "energy_above_that_mixture_meV_per_atom": 72}, "structure": {"cell": {"a": 6.139}, "sites": [["Nb", "4a", 0, 0, 0], ["Fe", "4c", 0.25, 0.25, 0.25], ["Ir", "4d", 0.75, 0.75, 0.75], ["Ga", "4b", 0.5, 0.5, 0.5]], "relaxed_in": "r²SCAN", "before_relaxation": {"source": "a calculated one from the Open Quantum Materials Database", "space_group": "F-43m", "cell": {"a": 6.15}, "sites": [["Nb", "4a", 0, 0, 0], ["Fe", "4c", 0.25, 0.25, 0.25], ["Ir", "4d", 0.75, 0.75, 0.75], ["Ga", "4b", 0.5, 0.5, 0.5]]}}, "notes_on_the_results": {"notes": ["The formation energy is relative to bcc Nb, ferromagnetic bcc Fe, fcc Ir and α-Ga.", "In its magnetic order, a distortion strains the crystal by up to 1.9%, which is averaged out in the structure that is given."]}, "run_times": {"relaxation_and_ground_state": ["The learned potential PET-OMat, first guess at the structure, which DFT may not use (4 atoms): 8 s on 4 vCPUs (AMD EPYC).", "r²SCAN single point, 12 runs: from 6 s (4 atoms, 8×8×8 k-mesh, light settings) to 41 s (8 atoms, 720 k-points, spin-polarised) on 4 vCPUs (AMD EPYC), summing to 3.0 min.", "r²SCAN relaxation, 3 runs (4 atoms, spin-polarised): from 13 s (9×9×9 k-mesh, 5 steps) to 15 s (8×8×8 k-mesh, 7 steps) on 4 vCPUs (AMD EPYC), summing to 42 s.", "r²SCAN relaxation, 4 runs (spin-polarised): from 9 s (4 atoms, 15×15×15 k-mesh, 4 steps) to 17 s (8 atoms, 360 k-points, 5 steps) on 16 vCPUs (AMD EPYC), summing to 50 s.", "r²SCAN single point with band energies (8 atoms, 720 k-points, bands at 186 k-points, spin-polarised): 21 s on 16 vCPUs (AMD EPYC).", "r²SCAN single point with density of states (8 atoms, 245 k-points, 1,960-point k-mesh for the density of states, spin-polarised): 17 s on 16 vCPUs (AMD EPYC).", "r²SCAN+SOC single point with density of states (8 atoms, 245 k-points, 1,960-point k-mesh for the density of states): 31 s on 16 vCPUs (AMD EPYC).", "Together these used 47 vCPU-minutes."]}}